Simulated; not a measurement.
{"formula": "K2N2Se", "space_group": "C2/c", "property": "electric field gradients and quadrupole couplings", "method": {"name": "r²SCAN+rVV10", "program": "dft", "known_error": "In our tests on 74 crystals, 83 quadrupole couplings of various elements lay typically 10% from the measured ones, and within 25% four times in five, though small ones can be far off."}, "notes": ["The gradients are for atoms at rest. Vzz is the tensor's principal value of largest size. A coupling is the size of eQVzz/h, for the isotope's tabulated quadrupole moment Q (Stone, IAEA, INDC(NDS)-0833, 2021).", "The remaining notes are on the crystal's structure and ground state.", "The gap in r²SCAN+rVV10 is typically 20 to 30% too narrow, by our tests."], "values": {"sites": {"K": {"Vzz_1e21_V_per_m2": -1.07, "asymmetry": 0.26, "isotope": "39K", "quadrupole_coupling_size_MHz": 1.57, "highest_NQR_line_MHz": 0.792}, "N": {"Vzz_1e21_V_per_m2": -10.4, "asymmetry": 0.0, "Vzz_axis": "towards a neighbouring N", "isotope": "14N", "quadrupole_coupling_size_MHz": 5.15, "highest_NQR_line_MHz": 3.86}, "Se": {"Vzz_1e21_V_per_m2": 0.27, "asymmetry": 0.62}}}, "structure": {"cell": {"a": 9.508, "b": 5.525, "c": 9.506, "beta": 109.75}, "sites": [["K", "8f", 0.1244, 0.2456, 0.1256], ["N", "8f", 0.2297, 0.3317, 0.5207], ["Se", "4e", 0, 0.748, 0.25]], "relaxed_in": "r²SCAN+rVV10", "starting_structure": "a calculated one from the Alexandria database"}, "ground_state": {"method": "r²SCAN+rVV10", "program": "dft", "energy_above_hull_meV_per_atom": 0, "magnetic_order": "none"}, "notes_on_the_results": {"notes": ["Among the atoms of N, Vzz lies along 2 different directions.", "By Löwdin's projections, N's p orbital along the axis of Vzz holds 1.34 electrons, and the two across it 1.04 each on average. These counts move charge from anions to cations, so they compare only between sites with like neighbours, and to about 0.03 electron. In our tests such counts followed large changes of a gradient, but not always those of about 10%."]}, "run_times": {"this_property": ["r²SCAN+rVV10 single point with electric field gradients (10 atoms, 192 k-points): 13 s on 16 vCPUs (Intel Xeon).", "r²SCAN+rVV10 single point (10 atoms, 192 k-points): 10 s on 16 vCPUs (Intel Xeon).", "Together these used 6.1 vCPU-minutes."]}}